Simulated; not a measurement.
{"material": "amorphous SiO₂/largely crystalline HfO₂ with an oxide layer of 50% Ca and 50% La", "family": "dipole layers between amorphous silica and largely crystalline hafnia", "design": {"dopant": "Ca", "codopant": "La", "share": 50}, "added_cations_1e14_per_cm2": {"Ca": 3.63, "La": 3.63}, "method": "Learned potentials made this structure. NEP89 quenched the two films, and PET-MAD relaxed them, and then, with every mass set to 25 u, melted the middle of the stack at 5000 K, held it at 3200 K for 4.5 ps, cooled it to 1400 K in 9 ps and then to 100 K, and relaxed it. r²SCAN at 500 eV (PAW, Γ point, dipole correction) then relaxed it for up to 12 steps, towards 0.12 eV/Å. Atoms tagged 0 stayed where the potentials put them, and those tagged 2 moved as one body. The undoped stacks' and crystalline oxides' values were calculated beforehand in the DFT code, with the same PAW files. A threshold shift is the vacuum step of a blank, which is the same stack with a layer of HfO₂, less this stack's.", "check_against_measurements": "This method missed its check: for six elements, differences between mean shifts were 0.32 V off, where 0.25 was allowed and predicting no change gives 0.44. That supports a large change's direction, and not its size. The other quantities are unchecked. No measured shift was compared for Ca.", "limits": "There is no silicon channel, gate metal or fixed charge, and the layer was put at the interface by hand. The potentials have no explicit long-range electrostatics. PET-MAD's energies favour large dipoles more than r²SCAN's do, so it probably exaggerates differences between layers. The slab's free faces can set its gap. The melt's height is fixed by an assumed volume for each oxide, which the added thickness mostly repeats.", "note": "This is one small glass. Its step scatters from glass to glass by 0.6 to 1.2 V, depending on the layer, so only the mean of many is a prediction. A state's shares are as the DFT code divides it among the atoms, and another division would give other shares.", "zero_of_the_shifts": "The blank only adds HfO₂ to HfO₂, which should shift nothing, yet its vacuum step lies 0.26 ± 0.05 V from that of the stack with no layer, for an unknown cause. So the zero of these shifts is unsure by about that much, and those from the blank were mostly more negative than the measured ones.", "threshold_shift_of_all_cells_V": {"mean": -0.722, "standard_error": 0.076, "cells": 127, "mean_from_the_stack_with_no_layer": -0.454}, "r2SCAN": {"vacuum_step_hafnia_less_silica_eV": -1.302, "slab_gap_eV": 4.181, "highest_filled_state_shares": {"Si": 0.0, "O": 0.95, "Hf": 0.05, "Ca": 0.0, "La": 0.0}, "lowest_empty_state_shares": {"Si": 0.0, "O": 0.4, "Hf": 0.58, "Ca": 0.0, "La": 0.01}, "threshold_shift_V": -0.719, "largest_force_left_eV_per_angstrom": 0.076, "dopants": {"Ca": {"effective_coordination_number": 4.72, "oxygen_bond_angstrom": 2.305, "share_of_its_oxygens_on_Si": 0.5, "share_of_its_oxygens_on_Hf": 0.67}, "La": {"effective_coordination_number": 5.36, "oxygen_bond_angstrom": 2.426, "share_of_its_oxygens_on_Si": 0.5, "share_of_its_oxygens_on_Hf": 0.61}}, "Si_O_Si_bridges": 41, "oxygens_on_one_Si": 14, "O_O_bonds": 0}, "structure_from_the_learned_potentials": {"cell_angstrom": [10.5, 10.5, 29.0], "elements": "Si O O Si O O Si O O O O O O O O O O O Si Si O Si O O O O Si Si O O Si O O Si Si O Si O Si Si O O O O Si Si O O O O O O O Si Si O O O Si Si Si O O Si O O O Si O O O Si O Hf Hf O Hf O O O Hf O O Hf O O O O O O Hf Hf Hf O O O O Hf O Hf Hf O O Hf Hf O O Hf O Hf Hf O Hf O Hf O Hf O O O O O Hf O O Hf O O O Hf O O O O O O O O O O O Hf O Hf O O O O Ca O O O O Ca La Ca O O Ca La La La", "tags": "110110010111001001101111011001000100010100000111100100100011011010001010111222122112212221121211222211121221122221121111221122121121211221221112111111111111111111", "positions_angstrom": [[4.064, 9.742, 11.459], [3.424, 6.638, 9.837], [6.627, 9.704, 5.393], [6.795, 0.156, 11.584], [7.86, 9.325, 15.517], [6.718, 4.893, 7.587], [4.509, 2.993, 8.3], [5.881, 2.932, 9.157], [7.6, 8.615, 7.685], [0.148, 0.421, 12.444], [5.448, 5.864, 11.429], [7.356, 9.781, 12.941], [5.556, 5.339, 5.25], [1.045, 4.351, 5.911], [3.986, 9.785, 9.848], [8.348, 3.036, 8.25], [1.243, 9.675, 5.524], [7.5, 4.724, 10.162], [1.377, 9.22, 15.913], [0.204, 8.68, 6.301], [4.332, 8.187, 11.819], [6.971, 10.266, 14.513], [2.728, 10.27, 12.19], [2.049, 7.912, 15.215], [4.457, 6.346, 7.37], [7.583, 1.514, 11.605], [3.983, 6.657, 11.355], [7.862, 9.688, 6.47], [9.864, 2.401, 6.214], [10.1, 3.052, 10.64], [4.021, 10.445, 8.41], [7.293, 3.114, 5.802], [2.915, 6.08, 5.277], [0.455, 2.23, 9.582], [3.371, 5.82, 8.432], [4.822, 3.277, 6.721], [7.117, 3.914, 8.831], [6.825, 9.838, 10.163], [1.555, 5.878, 6.166], [6.989, 6.056, 10.905], [3.652, 4.265, 8.85], [3.831, 10.454, 5.289], [1.917, 5.953, 7.748], [3.85, 1.557, 8.499], [6.113, 4.17, 6.248], [1.387, 0.262, 11.428], [7.083, 7.277, 9.869], [7.865, 6.269, 12.221], [5.22, 0.247, 11.949], [1.891, 1.73, 6.142], [5.171, 9.845, 7.428], [1.691, 1.574, 10.498], [8.015, 0.734, 6.959], [0.844, 2.901, 6.647], [8.399, 5.97, 13.762], [9.223, 9.119, 5.792], [2.683, 10.059, 7.574], [0.941, 3.118, 8.26], [10.449, 9.723, 9.252], [7.632, 8.692, 9.329], [2.395, 0.167, 6.088], [2.227, 0.056, 15.965], [7.141, 6.323, 14.754], [8.362, 2.306, 6.78], [1.051, 9.509, 10.414], [4.749, 7.971, 5.371], [0.517, 7.113, 5.909], [4.431, 6.442, 5.755], [9.143, 8.954, 9.86], [0.293, 8.938, 7.908], [10.238, 0.822, 9.016], [5.069, 9.499, 5.829], [8.331, 1.742, 17.471], [9.118, 2.15, 19.312], [0.763, 3.423, 16.606], [3.772, 9.16, 21.931], [4.89, 7.412, 22.219], [6.255, 0.409, 23.692], [2.443, 7.874, 19.754], [3.771, 5.666, 21.931], [4.887, 0.411, 22.217], [9.216, 9.658, 18.078], [9.601, 4.37, 17.17], [7.553, 9.154, 23.32], [3.772, 2.163, 21.929], [10.456, 0.498, 20.131], [9.023, 5.658, 21.931], [6.299, 2.155, 21.733], [8.697, 0.405, 23.742], [3.15, 5.954, 12.522], [9.16, 0.397, 16.262], [2.305, 9.159, 23.324], [2.417, 5.615, 19.889], [3.448, 3.913, 23.743], [3.825, 5.671, 18.411], [2.506, 3.653, 19.84], [8.697, 3.903, 23.741], [4.887, 3.914, 22.217], [8.702, 7.407, 23.748], [7.55, 2.154, 23.318], [6.086, 2.137, 19.6], [7.795, 1.176, 14.77], [1.207, 5.89, 18.422], [2.302, 2.161, 23.319], [4.167, 9.086, 19.377], [1.006, 3.911, 23.693], [9.024, 9.154, 21.93], [0.824, 9.101, 19.388], [6.254, 5.234, 17.535], [10.141, 7.406, 22.223], [10.137, 3.906, 22.218], [1.053, 9.15, 21.74], [7.552, 5.656, 23.32], [2.475, 0.048, 19.237], [7.906, 9.151, 19.481], [3.454, 7.413, 23.75], [1.681, 1.887, 19.76], [10.003, 7.761, 20.079], [0.497, 2.102, 18.188], [5.35, 3.69, 15.234], [6.301, 9.153, 21.736], [6.26, 7.407, 23.693], [2.516, 6.804, 16.99], [1.172, 8.539, 17.424], [6.256, 3.91, 23.691], [2.302, 5.662, 23.323], [4.886, 0.465, 20.082], [1.049, 2.155, 21.735], [7.621, 3.525, 19.406], [6.032, 5.676, 19.496], [6.3, 5.656, 21.735], [6.207, 9.241, 18.477], [1.05, 5.655, 21.737], [10.207, 3.675, 20.164], [2.846, 2.89, 16.797], [3.448, 0.412, 23.742], [9.022, 2.154, 21.927], [4.228, 6.168, 15.897], [1.011, 7.406, 23.698], [1.006, 0.411, 23.693], [7.684, 0.735, 19.871], [4.405, 4.203, 16.883], [4.969, 7.316, 20.132], [10.138, 0.405, 22.218], [5.145, 3.919, 20.161], [8.694, 4.379, 13.961], [10.46, 9.634, 15.266], [10.235, 2.124, 15.488], [5.084, 5.439, 13.9], [9.745, 6.865, 13.83], [3.946, 8.508, 17.465], [5.46, 10.121, 14.989], [1.686, 5.189, 15.897], [9.583, 9.028, 13.275], [7.677, 3.617, 16.158], [9.486, 5.622, 19.083], [7.545, 7.02, 19.189], [5.389, 2.5, 17.743], [1.409, 6.21, 13.946], [6.119, 7.659, 16.597], [4.147, 0.785, 16.541], [9.318, 2.435, 12.662]]}, "structure_after_r2SCAN": {"cell_angstrom": [10.5, 10.5, 29.0], "elements": "Si O O Si O O Si O O O O O O O O O O O Si Si O Si O O O O Si Si O O Si O O Si Si O Si O Si Si O O O O Si Si O O O O O O O Si Si O O O Si Si Si O O Si O O O Si O O O Si O Hf Hf O Hf O O O Hf O O Hf O O O O O O Hf Hf Hf O O O O Hf O Hf Hf O O Hf Hf O O Hf O Hf Hf O Hf O Hf O Hf O O O O O Hf O O Hf O O O Hf O O O O O O O O O O O Hf O Hf O O O O Ca O O O O Ca La Ca O O Ca La La La", "tags": "110110010111001001101111011001000100010100000111100100100011011010001010111222122112212221121211222211121221122221121111221122121121211221221112111111111111111111", "positions_angstrom": [[4.12, 9.755, 11.443], [3.487, 6.674, 9.806], [6.627, 9.704, 5.393], [6.823, 0.316, 11.445], [8.205, 9.401, 15.197], [6.718, 4.893, 7.587], [4.509, 2.993, 8.3], [5.875, 2.951, 9.169], [7.6, 8.615, 7.685], [0.18, 0.458, 12.343], [5.563, 5.907, 11.377], [7.514, 9.935, 12.724], [5.556, 5.339, 5.25], [1.045, 4.351, 5.911], [3.996, 9.773, 9.837], [8.348, 3.036, 8.25], [1.243, 9.675, 5.524], [7.563, 4.786, 10.098], [1.695, 9.35, 15.614], [0.204, 8.68, 6.301], [4.426, 8.209, 11.798], [7.213, 10.358, 14.318], [2.77, 10.268, 12.168], [2.318, 8.0, 14.948], [4.457, 6.346, 7.37], [7.509, 1.726, 11.466], [4.092, 6.686, 11.305], [7.862, 9.688, 6.47], [9.864, 2.401, 6.214], [10.208, 3.086, 10.629], [4.021, 10.445, 8.41], [7.293, 3.114, 5.802], [2.915, 6.08, 5.277], [0.51, 2.22, 9.574], [3.371, 5.82, 8.432], [4.822, 3.277, 6.721], [7.117, 3.914, 8.831], [6.854, 9.999, 10.024], [1.555, 5.878, 6.166], [7.08, 6.136, 10.821], [3.652, 4.265, 8.85], [3.831, 10.454, 5.289], [1.917, 5.953, 7.748], [3.85, 1.557, 8.499], [6.113, 4.17, 6.248], [1.445, 0.261, 11.38], [7.027, 7.382, 9.826], [8.068, 6.42, 12.038], [5.26, 0.298, 11.887], [1.891, 1.73, 6.142], [5.171, 9.845, 7.428], [1.77, 1.552, 10.435], [8.015, 0.734, 6.959], [0.844, 2.901, 6.647], [8.54, 6.052, 13.579], [9.223, 9.119, 5.792], [2.683, 10.059, 7.574], [0.941, 3.118, 8.26], [10.465, 9.723, 9.255], [7.635, 8.77, 9.308], [2.395, 0.167, 6.088], [2.549, 0.188, 15.576], [7.266, 6.434, 14.518], [8.362, 2.306, 6.78], [1.089, 9.488, 10.393], [4.749, 7.971, 5.371], [0.517, 7.113, 5.909], [4.431, 6.442, 5.755], [9.146, 8.984, 9.869], [0.293, 8.938, 7.908], [10.265, 0.824, 9.02], [5.069, 9.499, 5.829], [8.668, 1.847, 17.242], [9.528, 2.308, 19.052], [1.06, 3.524, 16.315], [4.229, 9.349, 21.644], [5.346, 7.6, 21.933], [6.711, 0.598, 23.406], [2.845, 8.063, 19.472], [4.227, 5.854, 21.645], [5.344, 0.599, 21.931], [9.576, 9.82, 17.814], [9.943, 4.478, 16.922], [8.009, 9.343, 23.034], [4.229, 2.352, 21.643], [10.896, 0.685, 19.853], [9.479, 5.846, 21.645], [6.755, 2.344, 21.447], [9.154, 0.593, 23.456], [3.276, 5.933, 12.439], [9.464, 0.504, 16.012], [2.761, 9.348, 23.038], [2.78, 5.816, 19.636], [3.905, 4.101, 23.457], [4.205, 5.883, 18.2], [2.933, 3.852, 19.581], [9.154, 4.092, 23.455], [5.343, 4.102, 21.931], [9.158, 7.595, 23.462], [8.006, 2.343, 23.032], [6.507, 2.293, 19.331], [7.972, 1.289, 14.608], [1.574, 6.082, 18.166], [2.758, 2.35, 23.033], [4.558, 9.275, 19.096], [1.462, 4.1, 23.407], [9.48, 9.343, 21.644], [1.222, 9.292, 19.111], [6.569, 5.364, 17.283], [10.598, 7.595, 21.936], [10.594, 4.095, 21.932], [1.509, 9.338, 21.454], [8.009, 5.844, 23.034], [2.896, 0.249, 18.904], [8.255, 9.317, 19.214], [3.91, 7.602, 23.464], [2.095, 2.103, 19.426], [10.439, 7.926, 19.806], [0.827, 2.234, 17.897], [5.525, 3.719, 15.085], [6.757, 9.341, 21.45], [6.717, 7.595, 23.407], [2.854, 6.969, 16.738], [1.543, 8.735, 17.154], [6.712, 4.098, 23.405], [2.758, 5.85, 23.037], [5.307, 0.651, 19.811], [1.505, 2.343, 21.449], [8.038, 3.685, 19.087], [6.405, 5.87, 19.227], [6.756, 5.845, 21.449], [6.576, 9.426, 18.192], [1.506, 5.844, 21.451], [10.657, 3.843, 19.87], [3.124, 2.994, 16.742], [3.904, 0.601, 23.456], [9.478, 2.342, 21.641], [4.509, 6.258, 15.691], [1.467, 7.594, 23.412], [1.463, 0.6, 23.407], [8.106, 0.889, 19.634], [4.681, 4.325, 16.747], [5.393, 7.531, 19.857], [10.594, 0.594, 21.932], [5.583, 4.089, 19.878], [8.78, 4.459, 13.775], [10.748, 9.729, 15.024], [10.498, 2.237, 15.186], [5.226, 5.413, 13.739], [9.9, 6.9, 13.726], [4.286, 8.66, 17.192], [5.742, 10.112, 14.862], [2.009, 5.265, 15.67], [9.675, 9.028, 13.133], [7.912, 3.724, 16.041], [9.864, 5.791, 18.798], [7.933, 7.182, 18.892], [5.745, 2.636, 17.506], [1.546, 6.271, 13.767], [6.381, 7.809, 16.306], [4.422, 0.952, 16.29], [9.341, 2.465, 12.601]]}, "run_times": ["melt and quench of 2 cells with the learned potential PET-MAD, 64 runs (162 atoms): 2,109 to 5,651 s each on 4 vCPUs (AMD EPYC, Intel Xeon).", "r²SCAN relaxation, 128 runs (162 atoms): 99 to 1,797 s each on 16 vCPUs (AMD EPYC, Intel Xeon).", "HSE06 single point, 4 runs (162 atoms): 420 to 709 s each on 16 vCPUs (AMD EPYC)."]}